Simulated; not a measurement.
{"formula": "CuFeS2", "space_group": "I-42d", "property": "the electronic and static permittivities, Born charges and optical vibrations at Γ", "method": {"name": "the dielectric response, starting from the crystal as relaxed in HSEsol", "program": "our DFT code", "run_in": "HSEsol", "as_run": ["Our DFT code calculated the response to a field and the vibrations at Γ by perturbation theory in HSEsol, for the relaxed crystal, in its magnetic order. The force constants come from a coarser k-mesh than usual, on which soft polar vibrations come out too soft."], "by_quantity": ["birefringence: HSEsol, of the electrons alone, at long wavelengths; in size", "refractive index: HSEsol, of the electrons alone, at long wavelengths"], "in_general": "Perturbation theory gives the electronic permittivity and, except in most magnets, the Born charges. Where it can't take the ground state's functional, another stands in. Harmonic vibrations give the ions' part. Against measurements, r²SCAN's electronic permittivity was typically 5% off (HSE06's 2%), at worst 31% high or 66% low, and the top frequency 3%. Across 120 crystals, r²SCAN's static permittivity was typically 4% off below 20, and 21% above. Our DFT code gives the electrons' response and force constants. A repeat uses VASP. Our own scripts take slopes where runs give only forces or Berry phases, impose symmetry and sum rules, find the modes, and apply Gonze and Lee's formulas."}, "caution": "Some of these results are doubtful; see the notes after them.", "values": {"electronic_permittivity": 10.37, "static_permittivity": 13.0, "refractive_index": 3.22, "birefringence": 0.004, "lowest_optical_vibration_at_Γ_in_cm⁻¹": 78, "highest_vibration_at_Γ_without_the_longitudinal_shift_in_cm⁻¹": 370, "highest_vibration_at_Γ_with_the_longitudinal_shift_in_cm⁻¹": 405}, "structure": {"cell": {"a": 5.261, "c": 10.377}, "sites": [["Cu", "4a", 0, 0, 0], ["Fe", "4b", 0, 0, 0.5], ["S", "8d", 0.2559, 0.25, 0.125]], "relaxed_in": "HSEsol", "starting_structure": "a measured one from the Crystallography Open Database"}, "notes_on_the_results": {"notes": ["Our DFT code calculated the response to a field and the vibrations at Γ by perturbation theory in HSEsol, for the relaxed crystal, in its magnetic order. The force constants come from a coarser k-mesh than usual, on which soft polar vibrations come out too soft.", "Electronic permittivity ε∞, with the ions held: 10.38 in the plane of a and b and 10.35 along c, with a mean of 10.37. Well below the gap and above the vibrations, the mean gives a refractive index of 3.220, and the birefringence is 0.004, with the lower index for a field along c.", "Born charges in e, as means over directions: Cu +0.70, Fe +2.96, S −1.83 (principal values −3.05, −1.68 and −0.77).", "Static permittivity, with the ions free and the cell held: 12.9 in the plane of a and b and 13.3 along c, with a mean of 13.0. Of the 2.63 that the ions add to the mean, 0.76 comes from the vibration at 337 cm⁻¹ (kinetic energy 59% S and 40% Fe), 0.66 from that at 370 cm⁻¹ (72% S and 28% Fe) and 0.65 from that at 361 cm⁻¹ (69% S and 31% Fe). The lowest vibration that adds 0.1 or more is at 264 cm⁻¹ (75% S and 20% Cu), and adds 0.26. The polar vibrations' mean frequency, weighted by what each adds and taken over inverse squares, is 331 cm⁻¹. That leaves out those under 264 cm⁻¹, which together add only 0.10.", "Optical vibrations at Γ, without the longitudinal shift, in cm⁻¹: 78* (×2), 96*, 100, 111* (×2), 182* (×2), 200, 264*, 268* (×2), 286, 308, 337* (×2), 352, 354, 361* (×2), 370*. Those marked * are infrared-active. The lowest one's kinetic energy is 73% Cu and 19% S, and the highest one's 72% S and 28% Fe. With the field that a long polar wave brings, the highest frequency in any direction is 405 cm⁻¹."]}, "run_times": {"this_calculation": ["Our DFT code, HSEsol DFPT Γ-point phonons with their ground state (8 atoms, 32 k-points, spin-polarised): 11 min on 16 vCPUs (AMD EPYC).", "Our DFT code, HSEsol single point (8 atoms, 75 k-points, spin-polarised): 84 s on 16 vCPUs (Intel Xeon).", "Our DFT code, HSEsol DFPT permittivity and Born charges with their ground state, 2 runs (8 atoms, spin-polarised): 23 min (75 k-points) and 2.0 h (245 k-points) on 32 vCPUs (AMD EPYC).", "Together these used 79 vCPU-hours."]}}